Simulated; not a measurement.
{"formula": "Ga3BN4", "space_group": "Cm", "property": "barrier to an ion's migration", "of": {"ion": "Ga", "charge": 3, "mechanism": "vacancy", "path": "the easiest"}, "method": {"name": "a search for hops in the learned potential PET-MAD, which gave no path to be calculated in r²SCAN", "program": "UPET 0.3.1 and ASE 3.30", "known_error": "Ions with a charge of over 2, whose supercells err more, weren't tested against measurements, but plain r²SCAN missed 15 measured barriers of other vacancies by 0.12 eV on average."}, "notes": ["Within one search, any second potential only recalculates the energies, with no atom moved, and its figures aren't given here.", "The remaining notes are on the crystal's structure and ground state.", "The gap in r²SCAN is typically 20 to 30% too narrow, by our tests."], "caution": "The crystal's structure or ground state is in some doubt; see the notes after the results.", "values": {"barrier_eV": null}, "structure": {"cell": {"a": 11.122, "b": 3.045, "c": 5.264, "beta": 117}, "sites": [["Ga", "2a", 0, 0, 0], ["Ga", "2a", 0.2404, 0, 0.5795], ["Ga", "2a", 0.4822, 0, 0.4809], ["B", "2a", 0.7351, 0, 0.0501], ["N", "2a", 0.0517, 0, 0.3894], ["N", "2a", 0.2871, 0, 0.256], ["N", "2a", 0.5748, 0, 0.8993], ["N", "2a", 0.8011, 0, 0.8373]], "relaxed_in": "r²SCAN", "starting_structure": "an ordered model of a disordered alloy, made by putting other elements into a structure from the Materials Project or the Crystallography Open Database and relaxing it with the learned potential PET-OMat"}, "ground_state": {"method": "r²SCAN", "program": "dft", "energy_above_hull_meV_per_atom": 271, "magnetic_order": "none"}, "notes_on_the_results": {"notes": ["No barrier is given, since the perfect crystal is unstable in the learned potential PET-MAD: relaxed from small random shifts, its atoms end up to 0.6 Å from their sites, and its energy falls by 25 meV per atom, which is too far for the search to follow hops between those sites. That rests on structures that the potential relaxed and DFT didn't.", "The remaining notes are on the crystal's structure and ground state.", "Another structure of this formula, one from the Materials Project in space group P-43m, lies 45 meV per atom below the crystal."]}, "run_times": {"this_property": ["The learned potential PET-MAD, relaxations and nudged elastic bands for a vacancy's hops, unfinished (71 atoms): 41 s on 16 vCPUs (Intel Xeon)."]}}